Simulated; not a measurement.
{"material": "amorphous SiO₂/largely crystalline HfO₂ with an oxide layer of Pb", "family": "dipole layers between amorphous silica and largely crystalline hafnia", "design": {"dopant": "Pb", "codopant": null, "share": 50}, "added_cations_1e14_per_cm2": {"Pb": 7.26}, "method": "Learned potentials made this structure. NEP89 quenched the two films, and PET-MAD relaxed them, and then, with every mass set to 25 u, melted the middle of the stack at 5000 K, held it at 3200 K for 4.5 ps, cooled it to 1400 K in 9 ps and then to 100 K, and relaxed it. r²SCAN at 500 eV (PAW, Γ point, dipole correction) then relaxed it for up to 12 steps, towards 0.12 eV/Å. Atoms tagged 0 stayed where the potentials put them, and those tagged 2 moved as one body. The undoped stacks' and crystalline oxides' values were calculated beforehand in the DFT code, with the same PAW files. A threshold shift is the vacuum step of a blank, which is the same stack with a layer of HfO₂, less this stack's.", "check_against_measurements": "This method missed its check: for six elements, differences between mean shifts were 0.32 V off, where 0.25 was allowed and predicting no change gives 0.44. That supports a large change's direction, and not its size. The other quantities are unchecked. No measured shift was compared for Pb.", "limits": "There is no silicon channel, gate metal or fixed charge, and the layer was put at the interface by hand. The potentials have no explicit long-range electrostatics. PET-MAD's energies favour large dipoles more than r²SCAN's do, so it probably exaggerates differences between layers. The slab's free faces can set its gap. The melt's height is fixed by an assumed volume for each oxide, which the added thickness mostly repeats.", "note": "This is one small glass. Its step scatters from glass to glass by 0.6 to 1.2 V, depending on the layer, so only the mean of many is a prediction. A state's shares are as the DFT code divides it among the atoms, and another division would give other shares.", "zero_of_the_shifts": "The blank only adds HfO₂ to HfO₂, which should shift nothing, yet its vacuum step lies 0.26 ± 0.05 V from that of the stack with no layer, for an unknown cause. So the zero of these shifts is unsure by about that much, and those from the blank were mostly more negative than the measured ones.", "threshold_shift_of_all_cells_V": {"mean": -0.876, "standard_error": 0.071, "cells": 128, "mean_from_the_stack_with_no_layer": -0.611}, "r2SCAN": {"vacuum_step_hafnia_less_silica_eV": -1.57, "slab_gap_eV": 3.135, "highest_filled_state_shares": {"Si": 0.05, "O": 0.95, "Hf": 0.0, "Pb": 0.0}, "lowest_empty_state_shares": {"Si": 0.01, "O": 0.36, "Hf": 0.03, "Pb": 0.6}, "threshold_shift_V": 0.097, "largest_force_left_eV_per_angstrom": 0.06, "dopants": {"Pb": {"effective_coordination_number": 3.32, "oxygen_bond_angstrom": 2.344, "share_of_its_oxygens_on_Si": 0.28, "share_of_its_oxygens_on_Hf": 0.8}}, "Si_O_Si_bridges": 43, "oxygens_on_one_Si": 11, "O_O_bonds": 0}, "structure_from_the_learned_potentials": {"cell_angstrom": [10.5, 10.5, 30.0], "elements": "Si Si O O O O O Si O O Si O O O Si O O O Si O O Si Si O O O O Si O O O O Si O Si O Si O Si O O O O O Si O Si Si Si O O Si Si O O O O O O Si O O O O O Si O Si Si O Si O O O O Hf O Hf Hf Hf O O O O O O Hf Hf Hf O O O Hf Hf Hf O O O O O Hf O O O O Hf Hf O O Hf O Hf O O O Hf Hf O O O Hf Hf O O Hf O Hf Hf O Hf O Hf O O O O O O O O O O O O Pb Pb Pb Pb Pb O O O O O O Pb O Pb O Pb", "tags": "0001110101000000110010010001101100011110110111111000000001011011000101102221221221121121121221121121222211112222121212121211112221221111111122221111111111111111", "positions_angstrom": [[7.484, 8.54, 6.376], [7.099, 0.85, 6.364], [1.597, 6.34, 6.033], [5.39, 0.029, 11.978], [10.483, 3.791, 11.955], [8.058, 0.034, 11.772], [4.735, 9.194, 9.042], [1.717, 9.126, 11.734], [6.748, 2.186, 5.498], [10.004, 1.591, 11.326], [2.865, 2.581, 6.501], [6.34, 3.605, 7.608], [8.898, 7.745, 6.422], [1.711, 3.65, 6.064], [1.023, 4.974, 6.675], [5.766, 0.5, 7.264], [1.046, 5.953, 10.857], [6.679, 7.218, 12.242], [5.43, 6.338, 6.139], [4.28, 2.982, 5.861], [6.503, 2.343, 11.292], [6.027, 9.98, 8.514], [9.657, 0.68, 8.194], [2.668, 6.199, 15.806], [5.428, 6.012, 7.754], [2.886, 7.628, 7.99], [1.308, 4.886, 8.277], [0.891, 5.061, 12.281], [9.813, 4.403, 9.726], [9.919, 5.189, 6.483], [6.646, 0.354, 9.676], [8.487, 6.725, 14.67], [6.574, 5.019, 8.391], [10.076, 2.051, 8.989], [5.82, 3.424, 6.067], [1.642, 2.922, 10.299], [6.686, 0.724, 11.22], [4.01, 1.997, 12.873], [10.078, 6.501, 14.888], [6.456, 7.503, 5.71], [3.601, 1.14, 10.35], [5.119, 6.33, 16.791], [7.07, 8.876, 7.924], [1.863, 7.908, 12.752], [5.652, 3.721, 10.998], [6.509, 4.717, 9.981], [3.951, 5.296, 16.37], [3.886, 0.731, 11.893], [9.555, 0.094, 11.016], [3.097, 2.569, 8.1], [2.08, 8.963, 5.904], [1.762, 10.338, 6.734], [2.645, 7.499, 6.386], [8.332, 1.097, 7.384], [2.472, 10.2, 8.178], [7.482, 9.965, 5.564], [10.321, 6.966, 8.434], [2.438, 8.722, 10.337], [4.007, 6.961, 5.696], [0.355, 5.608, 9.388], [2.676, 10.293, 12.395], [2.395, 1.121, 5.98], [9.417, 10.144, 9.445], [4.222, 3.586, 10.252], [0.201, 0.15, 7.064], [9.241, 6.435, 7.313], [7.943, 5.784, 8.004], [10.466, 2.925, 10.405], [3.154, 8.936, 8.912], [0.161, 9.568, 11.644], [3.071, 2.566, 9.704], [5.884, 4.93, 5.412], [5.571, 4.256, 22.572], [5.573, 7.757, 22.565], [8.098, 0.763, 22.766], [7.104, 7.694, 20.258], [8.095, 7.761, 22.763], [4.314, 0.756, 24.149], [8.13, 0.767, 20.263], [9.564, 4.259, 24.161], [2.844, 7.754, 22.756], [8.993, 7.076, 20.283], [0.126, 5.908, 13.464], [0.324, 0.77, 22.568], [4.431, 7.672, 13.928], [3.148, 4.541, 17.57], [4.316, 4.255, 24.155], [3.219, 3.236, 14.117], [5.902, 4.048, 20.319], [5.604, 2.509, 24.529], [6.926, 7.55, 18.295], [0.32, 4.257, 22.578], [9.564, 7.76, 24.15], [0.869, 0.766, 19.86], [2.52, 0.524, 16.891], [3.165, 2.502, 24.584], [1.732, 9.536, 20.803], [2.555, 1.979, 15.501], [0.356, 9.511, 24.512], [0.837, 10.422, 17.845], [1.733, 9.507, 23.045], [0.322, 7.756, 22.567], [2.848, 0.76, 22.759], [3.166, 9.505, 24.57], [6.667, 5.901, 20.969], [5.012, 8.218, 17.714], [2.74, 3.501, 19.435], [7.16, 0.545, 18.636], [8.415, 6.015, 24.583], [9.568, 0.761, 24.153], [5.575, 0.767, 22.57], [1.728, 2.507, 23.058], [10.424, 5.547, 16.2], [5.604, 9.508, 24.517], [2.267, 1.758, 18.56], [6.98, 6.009, 23.054], [2.557, 7.887, 14.595], [8.096, 4.26, 22.775], [3.069, 7.233, 18.393], [3.166, 6.01, 24.581], [3.474, 6.992, 20.296], [6.983, 9.511, 23.053], [9.738, 9.855, 20.035], [7.119, 2.474, 20.952], [0.19, 8.017, 20.392], [1.734, 2.463, 20.897], [4.313, 7.754, 24.144], [1.728, 6.004, 23.057], [8.417, 9.51, 24.581], [1.362, 5.972, 17.557], [0.355, 6.012, 24.529], [6.98, 2.511, 23.06], [7.102, 9.596, 20.975], [4.182, 10.288, 17.88], [2.73, 9.447, 15.702], [2.295, 4.609, 13.003], [1.608, 6.491, 20.854], [4.037, 5.137, 20.164], [4.529, 2.619, 19.86], [5.009, 8.245, 19.807], [8.416, 2.509, 24.588], [5.604, 6.008, 24.521], [0.356, 2.506, 24.532], [2.845, 4.256, 22.772], [7.402, 5.629, 17.068], [4.476, 0.385, 20.425], [9.784, 9.01, 17.1], [4.559, 6.652, 11.846], [7.877, 5.46, 12.642], [6.032, 9.167, 16.324], [4.466, 4.257, 15.258], [5.517, 4.547, 12.376], [0.44, 7.857, 15.28], [0.39, 7.528, 18.395], [0.996, 4.581, 18.928], [6.027, 0.816, 16.835], [6.82, 4.253, 18.654], [6.546, 8.699, 13.907], [9.742, 1.936, 19.829], [9.702, 4.236, 20.38]]}, "structure_after_r2SCAN": {"cell_angstrom": [10.5, 10.5, 30.0], "elements": "Si Si O O O O O Si O O Si O O O Si O O O Si O O Si Si O O O O Si O O O O Si O Si O Si O Si O O O O O Si O Si Si Si O O Si Si O O O O O O Si O O O O O Si O Si Si O Si O O O O Hf O Hf Hf Hf O O O O O O Hf Hf Hf O O O Hf Hf Hf O O O O O Hf O O O O Hf Hf O O Hf O Hf O O O Hf Hf O O O Hf Hf O O Hf O Hf Hf O Hf O Hf O O O O O O O O O O O O Pb Pb Pb Pb Pb O O O O O O Pb O Pb O Pb", "tags": "0001110101000000110010010001101100011110110111111000000001011011000101102221221221121121121221121121222211112222121212121211112221221111111122221111111111111111", "positions_angstrom": [[7.484, 8.54, 6.376], [7.099, 0.85, 6.364], [1.597, 6.34, 6.033], [5.392, 0.106, 11.962], [10.549, 3.917, 11.963], [8.055, 0.098, 11.759], [4.735, 9.194, 9.042], [1.714, 9.132, 11.707], [6.748, 2.186, 5.498], [9.96, 1.685, 11.348], [2.865, 2.581, 6.501], [6.34, 3.605, 7.608], [8.898, 7.745, 6.422], [1.711, 3.65, 6.064], [1.023, 4.974, 6.675], [5.766, 0.5, 7.264], [1.06, 6.049, 10.783], [6.87, 7.136, 12.292], [5.43, 6.338, 6.139], [4.28, 2.982, 5.861], [6.537, 2.404, 11.27], [6.027, 9.98, 8.514], [9.657, 0.68, 8.194], [2.922, 6.94, 15.61], [5.428, 6.012, 7.754], [2.886, 7.628, 7.99], [1.308, 4.886, 8.277], [0.937, 5.223, 12.23], [9.812, 4.425, 9.723], [9.919, 5.189, 6.483], [6.64, 0.374, 9.666], [8.702, 7.231, 14.544], [6.574, 5.019, 8.391], [10.076, 2.051, 8.989], [5.82, 3.424, 6.067], [1.637, 2.946, 10.293], [6.679, 0.787, 11.195], [3.942, 2.081, 12.804], [10.312, 7.022, 14.703], [6.456, 7.503, 5.71], [3.5, 1.093, 10.366], [5.371, 7.098, 16.561], [7.07, 8.876, 7.924], [1.933, 7.898, 12.678], [5.624, 3.739, 10.973], [6.467, 4.771, 9.999], [4.217, 6.028, 16.137], [3.867, 0.775, 11.917], [9.563, 0.172, 11.017], [3.097, 2.569, 8.1], [2.08, 8.963, 5.904], [1.762, 10.338, 6.734], [2.645, 7.499, 6.386], [8.332, 1.097, 7.384], [2.472, 10.2, 8.178], [7.482, 9.965, 5.564], [10.321, 6.966, 8.434], [2.428, 8.766, 10.32], [4.007, 6.961, 5.696], [0.355, 5.629, 9.364], [2.728, 10.236, 12.485], [2.395, 1.121, 5.98], [9.424, 10.165, 9.466], [4.237, 3.529, 10.191], [0.201, 0.15, 7.064], [9.241, 6.435, 7.313], [7.943, 5.784, 8.004], [10.474, 2.98, 10.402], [3.154, 8.936, 8.912], [0.188, 9.669, 11.665], [3.049, 2.536, 9.697], [5.884, 4.93, 5.412], [5.734, 5.122, 22.304], [5.737, 8.622, 22.297], [8.262, 1.628, 22.498], [7.297, 8.564, 19.999], [8.259, 8.626, 22.495], [4.478, 1.622, 23.881], [8.31, 1.617, 19.944], [9.728, 5.124, 23.893], [3.008, 8.619, 22.488], [9.187, 7.928, 20.006], [0.098, 6.116, 13.345], [0.487, 1.635, 22.299], [4.623, 8.141, 13.693], [3.411, 5.298, 17.355], [4.479, 5.12, 23.886], [3.73, 3.775, 13.801], [6.082, 4.886, 20.077], [5.768, 3.374, 24.261], [7.149, 8.454, 18.033], [0.483, 5.122, 22.31], [9.728, 8.625, 23.882], [1.052, 1.593, 19.589], [2.818, 1.255, 16.685], [3.328, 3.368, 24.315], [1.902, 10.397, 20.545], [3.085, 2.679, 15.358], [0.519, 10.377, 24.244], [1.04, 11.247, 17.575], [1.896, 10.373, 22.776], [0.486, 8.621, 22.299], [3.012, 1.625, 22.49], [3.329, 10.37, 24.302], [6.84, 6.764, 20.69], [5.215, 9.021, 17.434], [2.96, 4.281, 19.195], [7.417, 1.372, 18.289], [8.578, 6.88, 24.314], [9.731, 1.626, 23.884], [5.738, 1.632, 22.302], [1.892, 3.372, 22.789], [10.69, 6.184, 16.062], [5.767, 10.373, 24.248], [2.558, 2.487, 18.367], [7.144, 6.874, 22.786], [2.806, 8.564, 14.371], [8.259, 5.125, 22.507], [3.292, 8.028, 18.152], [3.329, 6.875, 24.312], [3.692, 7.809, 20.056], [7.146, 10.377, 22.785], [9.907, 10.689, 19.756], [7.319, 3.321, 20.681], [0.381, 8.857, 20.109], [1.876, 3.308, 20.636], [4.476, 8.619, 23.876], [1.891, 6.869, 22.789], [8.58, 10.376, 24.313], [1.634, 6.75, 17.352], [0.518, 6.877, 24.26], [7.144, 3.376, 22.791], [7.265, 10.473, 20.699], [4.506, 11.094, 17.633], [2.952, 10.066, 15.614], [2.386, 4.883, 12.908], [1.805, 7.358, 20.586], [4.213, 5.944, 19.926], [4.722, 3.426, 19.717], [5.214, 9.047, 19.537], [8.58, 3.375, 24.32], [5.767, 6.874, 24.253], [0.52, 3.372, 24.263], [3.008, 5.121, 22.504], [7.676, 6.469, 16.951], [4.653, 1.194, 20.152], [10.062, 9.796, 16.772], [4.754, 6.87, 11.792], [8.045, 5.498, 12.993], [6.204, 9.911, 15.965], [4.764, 5.015, 15.028], [5.319, 4.463, 12.396], [0.653, 8.418, 14.946], [0.615, 8.338, 18.115], [1.236, 5.386, 18.723], [6.302, 1.571, 16.451], [6.922, 5.037, 18.376], [6.851, 8.918, 13.785], [9.929, 2.78, 19.531], [9.901, 5.043, 20.104]]}, "run_times": ["melt and quench of 2 cells with the learned potential PET-MAD, 64 runs (160 atoms): 1,930 to 5,071 s each on 4 vCPUs (AMD EPYC, Intel Xeon).", "r²SCAN relaxation, 128 runs (160 atoms): 90 to 915 s each on 16 vCPUs (AMD EPYC, Intel Xeon).", "HSE06 single point, 4 runs (160 atoms): 415 to 471 s each on 16 vCPUs (AMD EPYC)."]}